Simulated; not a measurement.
{"material": "Cu(111) on ZrO₂(100) (polar orthorhombic hafnia structure)", "family": "metal films on oxides and halides", "design": {"metal": "Cu(111)", "substrate": "o-ZrO2(100)"}, "interface": "Cu(111) on ZrO₂(100) (polar orthorhombic hafnia structure)", "metal_structure": "fcc", "model": "A clean film on a clean face, at 0 K. It is strained to a common cell with at least six of its atoms to a layer, and never to a smaller one or a multiple of that, even where the two lattices match, so it usually meets the face at many different sites. The work of adhesion is the work to part them, or twice the metal's surface energy if that is less. The contact angle follows from it by the Young–Dupré equation.", "method": "r²SCAN+rVV10 with PAW at 450 eV, in the DFT code. The learned potential PET-MAD searched for the face's reconstruction and the film's placing, and DFT relaxed the lowest that it found, with the ceramic's lower half held and the film's outer layers rigid. There is no dipole correction. Each material's crystal and surface energy, and an insulator's band edges, were calculated once beforehand, and aren't among this design's timed runs.", "check_against_measurements": {"summary": "The work of adhesion was compared with published wetting, mostly read at second hand (Harding 1970, Ogino 1973, Li 1992, Gladkikh 2015, and others). Nearly all is of liquid drops, whose works were divided by 0.78, the median ratio of the liquids' measured tensions to the calculated surface energies. On 46 pairs, changes were 0.73 J/m² off, against 0.84 for predicting none, but changes of substrate alone were no better than predicting none, and Fe, Co and Ni on silica came out about 1 J/m² too low. So the least change is supported only for a change of metal. A single contact angle, fitted to all pairs, does better, at 0.60. Pairs that reacted in the laboratory were left out, though some are allowed here, such as Ti on MgO. The angle was not scored, and the height and the barrier are unchecked. Three pairs that were found later, on Y₂O₃ and BaTiO₃, were missed by 0.4 to 0.6 J/m², and leave those figures nearly as they are. Only 16 of the listed crystals were compared, so the rest are unchecked, as are films of Sb, Bi and compounds.", "properties": {"work of adhesion": {"bar": "missed, with an error in a change of 0.73 J/m² where at most 0.45 was allowed, and 73% of signs right where 80% were needed", "least_change_taken_as_resolved": "0.8 J/m²"}}, "failed": {"a work of adhesion's change between two substrates": "an error in a change of 0.68 J/m², against a bar of 0.45 and 0.60 for predicting no change"}}, "work_of_adhesion_J_per_m2": 0.98, "work_to_part_J_per_m2": 0.98, "work_to_part_before_sides_relax_J_per_m2": 1.17, "work_to_part_by_PET_MAD_J_per_m2": 0.76, "given_back_as_sides_relax_J_per_m2": {"film": 0.05, "ceramic": 0.14}, "contact_angle_degrees": 118, "metal_surface_energy_J_per_m2": 1.85, "ceramic_surface_energy_mean_of_both_faces_J_per_m2": 1.82, "first_layer_above_highest_ceramic_atom_angstrom": 1.68, "first_layer_to_nearest_ceramic_atom": {"Cu–O": {"least_angstrom": 2.01, "mean_angstrom": 2.35, "film_atoms": 14, "film_atoms_near_the_least": 8, "near_means_within_angstrom": 0.35}, "Cu–Zr": {"least_angstrom": 2.79, "mean_angstrom": 3.14, "film_atoms": 14, "film_atoms_near_the_least": 7, "near_means_within_angstrom": 0.35}}, "in_the_top_angstrom_of_a_cell_of_the_bare_face": "2 O and 1 Zr", "area_angstrom2": 77.2, "film_principal_strains": [0.0446, -0.0385], "angle_as_laid_between_film_shortest_in_plane_bond_and_face_shortest_repeat_degrees": 0.0, "k_mesh": [5, 2, 1], "electron_barrier_with_HSE06_edges_eV": 1.36, "ceramic_HSE06_gap_on_its_mesh_eV": 5.52, "barrier_range_over_the_middle_atoms_eV": 0.22, "barrier_definition": "The bulk's HSE06 conduction edge, lined up on the electrostatic potential at the slab's middle atoms, less the slab's r²SCAN+rVV10 Fermi level. The range is the span of those atoms' line-ups. That span is between single sites of a thin, relaxed slab, and isn't the mean's error. In 173 test designs the innermost atoms alone moved the mean by at most about 0.25 eV.", "bulk_HSE06_and_r2SCAN_edges_seconds_on_16_CPUs": 137, "crystals": ["ZrO₂ is indexed in Pca21, with a = 5.271 Å, b = 5.061 Å, c = 5.084 Å, as DFT relaxed it. It started from the Materials Project's entry mp-556605, which PET-MAD relaxed first."], "structure_relaxed_by_PET_MAD": {"cell_angstrom": [[5.061, 0.0, 0.0], [0.0, 15.253, 0.0], [0.0, 0.0, 28.954]], "elements": ["O", "O", "O", "O", "O", "O", "Zr", "Zr", "Zr", "Zr", "Zr", "Zr", "O", "O", "O", "O", "O", "O", "O", "O", "O", "O", "O", "O", "Zr", "Zr", "Zr", "Zr", "Zr", "Zr", "O", "O", "O", "O", "O", "O", "O", "O", "O", "O", "O", "O", "Zr", "Zr", "Zr", "Zr", "Zr", "Zr", "O", "O", "O", "O", "O", "O", "O", "O", "O", "O", "O", "O", "Zr", "Zr", "Zr", "Zr", "Zr", "Zr", "O", "O", "O", "O", "O", "O", "Cu", "Cu", "Cu", "Cu", "Cu", "Cu", "Cu", "Cu", "Cu", "Cu", "Cu", "Cu", "Cu", "Cu", "Cu", "Cu", "Cu", "Cu", "Cu", "Cu", "Cu", "Cu", "Cu", "Cu", "Cu", "Cu", "Cu", "Cu", "Cu", "Cu", "Cu", "Cu", "Cu", "Cu", "Cu", "Cu", "Cu", "Cu", "Cu", "Cu", "Cu", "Cu", "Cu", "Cu", "Cu", "Cu", "Cu", "Cu", "Cu", "Cu", "Cu", "Cu", "Cu", "Cu", "Cu", "Cu"], "positions_angstrom": [[0.03, 1.287, 5.5], [0.03, 6.371, 5.5], [0.03, 11.456, 5.5], [2.5, 4.002, 5.714], [2.5, 9.087, 5.714], [2.5, 14.171, 5.714], [1.214, 2.564, 6.45], [1.214, 7.648, 6.45], [1.214, 12.732, 6.45], [3.838, 5.182, 6.616], [3.838, 10.267, 6.616], [3.838, 0.098, 6.616], [2.753, 1.661, 7.29], [2.753, 6.746, 7.29], [2.753, 11.83, 7.29], [0.113, 3.856, 7.591], [0.113, 8.94, 7.591], [0.113, 14.025, 7.591], [0.116, 1.322, 8.09], [0.116, 6.406, 8.09], [0.116, 11.491, 8.09], [2.794, 4.3, 8.458], [2.794, 9.384, 8.458], [2.794, 14.468, 8.458], [3.843, 2.582, 9.055], [3.843, 7.666, 9.055], [3.843, 12.75, 9.055], [1.164, 5.119, 9.337], [1.164, 10.203, 9.337], [1.164, 0.035, 9.337], [2.177, 1.831, 9.902], [2.177, 6.916, 9.902], [2.177, 12.0, 9.902], [4.868, 3.814, 10.425], [4.868, 8.898, 10.425], [4.868, 13.982, 10.425], [4.868, 1.271, 10.615], [4.868, 6.356, 10.615], [4.868, 11.44, 10.615], [2.187, 4.338, 11.157], [2.186, 9.427, 11.142], [2.192, 14.513, 11.148], [1.17, 2.557, 11.664], [1.171, 7.64, 11.658], [1.175, 12.721, 11.656], [3.869, 5.099, 11.961], [3.867, 10.178, 11.956], [3.868, 0.015, 11.963], [2.806, 1.762, 12.586], [2.805, 6.84, 12.557], [2.828, 11.935, 12.551], [0.113, 3.813, 12.993], [0.117, 8.889, 13.002], [0.126, 13.986, 12.986], [0.118, 1.251, 13.452], [0.084, 6.326, 13.425], [0.13, 11.414, 13.42], [2.789, 4.276, 13.835], [2.778, 9.34, 13.765], [2.798, 14.42, 13.794], [3.81, 2.584, 14.346], [3.793, 7.668, 14.326], [3.818, 12.741, 14.32], [1.168, 5.072, 14.637], [1.176, 10.119, 14.614], [1.188, -0.052, 14.621], [2.424, 1.474, 15.31], [2.247, 6.748, 15.193], [2.388, 11.67, 15.216], [0.081, 3.586, 15.567], [-0.067, 8.792, 15.622], [0.103, 13.723, 15.561], [0.756, 4.942, 17.423], [3.271, 4.934, 17.342], [2.191, 7.075, 17.201], [1.124, 9.297, 17.347], [4.725, 7.044, 17.292], [3.631, 9.286, 17.252], [2.522, 11.486, 17.209], [1.477, 13.72, 17.284], [5.057, 11.454, 17.389], [4.008, 13.688, 17.3], [2.89, 15.872, 17.18], [1.886, 2.802, 17.297], [5.421, 15.87, 17.415], [4.419, 2.785, 17.335], [0.528, 3.504, 19.406], [3.052, 3.522, 19.349], [1.983, 5.723, 19.373], [0.876, 7.865, 19.35], [4.497, 5.706, 19.375], [3.386, 7.878, 19.3], [2.336, 10.074, 19.299], [1.248, 12.246, 19.345], [4.845, 10.038, 19.375], [3.748, 12.238, 19.33], [2.693, 14.433, 19.277], [1.61, 16.601, 19.367], [5.218, 14.404, 19.393], [4.106, 16.594, 19.337], [0.291, 2.095, 21.399], [2.822, 2.095, 21.399], [1.737, 4.274, 21.399], [0.653, 6.453, 21.399], [4.268, 4.274, 21.399], [3.183, 6.453, 21.399], [2.099, 8.632, 21.399], [1.014, 10.811, 21.399], [4.629, 8.632, 21.399], [3.545, 10.811, 21.399], [2.46, 12.99, 21.399], [1.376, 15.169, 21.399], [4.991, 12.99, 21.399], [3.906, 15.169, 21.399], [0.532, 5.0, 23.454], [3.063, 5.0, 23.454], [1.978, 7.179, 23.454], [0.894, 9.358, 23.454], [4.509, 7.179, 23.454], [3.424, 9.358, 23.454], [2.34, 11.537, 23.454], [1.255, 13.716, 23.454], [4.87, 11.537, 23.454], [3.786, 13.716, 23.454], [2.701, 15.895, 23.454], [1.617, 2.821, 23.454], [5.232, 15.895, 23.454], [4.147, 2.821, 23.454]]}, "structure_relaxed_by_DFT": {"cell_angstrom": [[5.061, 0.0, 0.0], [0.0, 15.253, 0.0], [0.0, 0.0, 28.954]], "elements": ["O", "O", "O", "O", "O", "O", "Zr", "Zr", "Zr", "Zr", "Zr", "Zr", "O", "O", "O", "O", "O", "O", "O", "O", "O", "O", "O", "O", "Zr", "Zr", "Zr", "Zr", "Zr", "Zr", "O", "O", "O", "O", "O", "O", "O", "O", "O", "O", "O", "O", "Zr", "Zr", "Zr", "Zr", "Zr", "Zr", "O", "O", "O", "O", "O", "O", "O", "O", "O", "O", "O", "O", "Zr", "Zr", "Zr", "Zr", "Zr", "Zr", "O", "O", "O", "O", "O", "O", "Cu", "Cu", "Cu", "Cu", "Cu", "Cu", "Cu", "Cu", "Cu", "Cu", "Cu", "Cu", "Cu", "Cu", "Cu", "Cu", "Cu", "Cu", "Cu", "Cu", "Cu", "Cu", "Cu", "Cu", "Cu", "Cu", "Cu", "Cu", "Cu", "Cu", "Cu", "Cu", "Cu", "Cu", "Cu", "Cu", "Cu", "Cu", "Cu", "Cu", "Cu", "Cu", "Cu", "Cu", "Cu", "Cu", "Cu", "Cu", "Cu", "Cu", "Cu", "Cu", "Cu", "Cu", "Cu", "Cu"], "positions_angstrom": [[0.03, 1.287, 5.5], [0.03, 6.371, 5.5], [0.03, 11.456, 5.5], [2.5, 4.002, 5.714], [2.5, 9.087, 5.714], [2.5, 14.171, 5.714], [1.214, 2.564, 6.45], [1.214, 7.648, 6.45], [1.214, 12.732, 6.45], [3.838, 5.182, 6.616], [3.838, 10.267, 6.616], [3.838, 0.098, 6.616], [2.753, 1.661, 7.29], [2.753, 6.746, 7.29], [2.753, 11.83, 7.29], [0.113, 3.856, 7.591], [0.113, 8.94, 7.591], [0.113, 14.025, 7.591], [0.116, 1.322, 8.09], [0.116, 6.406, 8.09], [0.116, 11.491, 8.09], [2.794, 4.3, 8.458], [2.794, 9.384, 8.458], [2.794, 14.468, 8.458], [3.843, 2.582, 9.055], [3.843, 7.666, 9.055], [3.843, 12.75, 9.055], [1.164, 5.119, 9.337], [1.164, 10.203, 9.337], [1.164, 0.035, 9.337], [2.177, 1.831, 9.902], [2.177, 6.916, 9.902], [2.177, 12.0, 9.902], [4.868, 3.814, 10.425], [4.868, 8.898, 10.425], [4.868, 13.982, 10.425], [4.868, 1.271, 10.615], [4.868, 6.356, 10.615], [4.868, 11.44, 10.615], [2.183, 4.348, 11.131], [2.18, 9.439, 11.12], [2.185, 14.529, 11.128], [1.158, 2.56, 11.692], [1.156, 7.645, 11.69], [1.158, 12.73, 11.689], [3.854, 5.106, 11.984], [3.848, 10.193, 11.982], [3.852, 0.028, 11.989], [2.816, 1.794, 12.565], [2.81, 6.86, 12.534], [2.829, 11.967, 12.532], [0.132, 3.838, 12.972], [0.12, 8.915, 12.984], [0.13, 14.009, 12.97], [0.116, 1.273, 13.428], [0.093, 6.355, 13.397], [0.119, 11.436, 13.409], [2.823, 4.307, 13.823], [2.786, 9.361, 13.753], [2.812, 14.453, 13.79], [3.831, 2.605, 14.371], [3.806, 7.684, 14.348], [3.826, 12.767, 14.348], [1.184, 5.102, 14.626], [1.178, 10.139, 14.622], [1.193, -0.017, 14.641], [2.38, 1.546, 15.282], [2.228, 6.797, 15.164], [2.36, 11.711, 15.181], [0.091, 3.631, 15.536], [-0.066, 8.813, 15.594], [0.112, 13.752, 15.539], [0.78, 4.984, 17.381], [3.29, 4.966, 17.308], [2.204, 7.117, 17.166], [1.158, 9.338, 17.338], [4.731, 7.076, 17.286], [3.655, 9.319, 17.25], [2.548, 11.511, 17.17], [1.512, 13.75, 17.27], [5.08, 11.487, 17.358], [4.017, 13.704, 17.278], [2.933, 15.893, 17.148], [1.905, 2.831, 17.25], [5.455, 15.903, 17.383], [4.422, 2.796, 17.3], [0.541, 3.526, 19.344], [3.062, 3.537, 19.302], [1.996, 5.744, 19.334], [0.888, 7.885, 19.305], [4.508, 5.712, 19.336], [3.401, 7.891, 19.268], [2.354, 10.101, 19.28], [1.262, 12.269, 19.304], [4.863, 10.058, 19.338], [3.766, 12.256, 19.291], [2.706, 14.455, 19.256], [1.634, 16.629, 19.322], [5.232, 14.424, 19.345], [4.129, 16.611, 19.299], [0.312, 2.098, 21.346], [2.843, 2.098, 21.346], [1.758, 4.277, 21.346], [0.674, 6.456, 21.346], [4.289, 4.277, 21.346], [3.204, 6.456, 21.346], [2.12, 8.635, 21.346], [1.035, 10.814, 21.346], [4.65, 8.635, 21.346], [3.566, 10.814, 21.346], [2.481, 12.993, 21.346], [1.396, 15.172, 21.346], [5.012, 12.993, 21.346], [3.927, 15.172, 21.346], [0.553, 5.003, 23.402], [3.084, 5.003, 23.402], [1.999, 7.182, 23.402], [0.914, 9.361, 23.402], [4.53, 7.182, 23.402], [3.445, 9.361, 23.402], [2.361, 11.54, 23.402], [1.276, 13.719, 23.402], [4.891, 11.54, 23.402], [3.807, 13.719, 23.402], [2.722, 15.898, 23.402], [1.638, 2.824, 23.402], [5.253, 15.898, 23.402], [4.168, 2.824, 23.402]]}, "run_times": ["search of a film's placings with PET-MAD (128 atoms): 72 s on 16 vCPUs (Intel Xeon).", "r²SCAN+rVV10 relaxation of a slab, 5 runs (56 to 128 atoms): 46 to 398 s each on 16 vCPUs (AMD EPYC, Intel Xeon).", "r²SCAN+rVV10 levels of a slab (128 atoms): 169 s on 16 vCPUs (AMD EPYC)."]}